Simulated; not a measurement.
{"formula": "Rb2O2H2SeCl4", "space_group": "Cmc2_1", "property": "second-order optical susceptibility", "method": {"name": "r²SCAN perturbation theory to third order, for the electrons at low frequency with the ions held", "program": "The DFT code, with our own scripts for the figures over directions", "known_error": "In our tests on 17 crystals with gaps over 1.5 eV in r²SCAN, a main entry was typically 15% from the one measured with infrared light and at worst 3 times it, in NaNO₂, and small entries were far rougher."}, "notes": ["The response has local fields but no excitons, and keeps r²SCAN's own gap, which is about 3.3 eV on its k-mesh, though a mesh can miss the band edges.", "d is half of χ⁽²⁾, in Voigt's notation with x, y and z along a, b and c. Symmetry, and Kleinman's at low frequency, gives the entries that aren't listed, and all change sign in the inverted crystal.", "A powder's d is Kurtz and Perry's root mean square over orientations, which ignores phase matching. The largest d is a size, without its sign.", "Miller's ratio is the powder's d over the cube of the mean linear susceptibility.", "The groups that contain hydrogen are held in one orientation here. In a real crystal such groups often turn or are disordered, which can average their share of the effect away.", "The remaining notes are on the crystal's structure and ground state.", "The gap in r²SCAN is typically 20 to 30% too narrow, by our tests."], "values": {"powder_d_pm_per_V": 1.58, "largest_d_with_pump_and_harmonic_polarised_alike_pm_per_V": 2.06, "light_polarised_for_that_d": "at θ = 56° from z and φ = 90° from x", "d_pm_per_V": {"d32": -1.85, "d31": -1.43, "d33": 0.38}, "refractive_indices_for_light_polarised": {"along a": 1.797, "along b": 1.806, "along c": 1.583}, "miller_ratio_pm_per_V": 0.197}, "structure": {"cell": {"a": 10.445, "b": 9.981, "c": 9.229}, "sites": [["Rb", "8b", 0.2141, 0.2411, 0], ["O", "4a", 0, 0.04, 0.9975], ["O", "4a", 0, 0.4546, 0.9498], ["H", "4a", 0, 0.0035, 0.4041], ["H", "4a", 0, 0.0331, 0.5663], ["Se", "4a", 0, 0.4876, 0.7785], ["Cl", "4a", 0, 0.2421, 0.7017], ["Cl", "4a", 0, 0.2654, 0.2897], ["Cl", "8b", 0.2376, 0.4955, 0.7492]], "relaxed_in": "r²SCAN", "starting_structure": "a measured one from the Crystallography Open Database"}, "ground_state": {"method": "r²SCAN", "program": "dft", "energy_above_hull_meV_per_atom": 0, "magnetic_order": "none"}, "run_times": {"this_property": ["r²SCAN DFPT Raman tensors and χ⁽²⁾ with their ground state (22 atoms, 18 k-points, 48-point k-mesh for the density and further k-points of its own for the field's response): 2.8 min on 16 vCPUs (Intel Xeon)."]}}